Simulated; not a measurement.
{"formula": "MnO2", "space_group": "P4_2/mnm", "property": "band gap and magnetic moments under pressure", "method": {"name": "r²SCAN+U (U = 1.7 eV on Mn), from cells of slightly less and more volume with the shape and atoms relaxed, at 0 K", "program": "dft", "known_error": "In our tests of r²SCAN on nine mostly stiff crystals without moments, the gap's dE/d ln V was on average 1.0 eV from the measured one and its dE/dP 7 meV per GPa, though a soft crystal's error per GPa can be many times that, and those tests say nothing of a magnet's slopes."}, "notes": ["The remaining notes are on the crystal's structure and ground state.", "In our tests on oxides, the gap in r²SCAN with a U missed measured ones by 0.5 eV on average, and was about as often too wide as too narrow.", "r²SCAN+U can choose the wrong magnetic order, or give one to a crystal that really has none."], "caution": "Some of these results are doubtful; see the notes after them.", "structure": {"cell": {"a": 4.387, "c": 2.879}, "sites": [["Mn", "2a", 0, 0, 0], ["O", "4f", 0.3052, 0.3052, 0]], "relaxed_in": "r²SCAN+U (U = 1.7 eV on Mn)", "starting_structure": "a measured one from the Crystallography Open Database"}, "values": {"gap_slope_with_pressure_meV_per_GPa": null, "gap_slope_with_log_volume_eV": null, "least_direct_gap_slope_with_log_volume_eV": -4.33, "log_moment_slope_with_log_volume": 0.5, "hydrostatic_bulk_modulus_GPa": 249}, "measured": ["Measured: bulk modulus 260 GPa (pyrolusite, isothermal)."], "ground_state": {"method": "r²SCAN+U", "program": "dft", "energy_above_hull_meV_per_atom": 0, "band_gap_eV": 0.72, "magnetic_order": "antiferromagnetic"}, "notes_on_the_results": {"notes": ["With 2% less and more volume (steps of 0.02 in ln V), and the shape and atoms relaxed, in the same magnetic order, the pressure changes by +5.22 and −4.75 GPa, which is a bulk modulus of 249 GPa. Each 1% of volume changes a by 0.37% and c by 0.26%.", "The r²SCAN+U gap changes by +69 meV when squeezed and by −87 meV when stretched. Those make no single slope, as the top of the valence bands moves to another k-point when squeezed. The squeezed side alone gives a dE/d ln V of −3.47 eV and the stretched side −4.37, and neither counts as a result.", "The least direct gap changes by +86 meV when squeezed and by −87 meV when stretched, so its dE/d ln V is −4.33 eV and its dE/dP is 17.4 meV per GPa.", "The integral of the spin density's size, which is 1.02 μB per atom, changes by −0.99% when squeezed and by +1.02% when stretched, so d ln m/d ln V is 0.50."]}, "run_times": {"this_property": ["r²SCAN+U relaxation in a fixed cell, 5 runs (6 atoms, 648 k-points, spin-polarised): from 11 s (1 step) to 19 s (3 steps) on 16 vCPUs (AMD EPYC), summing to 77 s.", "r²SCAN+U single point with band energies, 3 runs (6 atoms, 648 k-points, spin-polarised): from 11 s (bands at 78 k-points) to 13 s (bands at 85 k-points) on 4 vCPUs (AMD EPYC), summing to 36 s.", "Together these used 23 vCPU-minutes."]}}